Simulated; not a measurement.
{"formula": "Cs3Rb2KF6", "space_group": "C2/m", "property": "spin–orbit splittings at the band edges", "method": {"name": "r²SCAN with spin–orbit coupling", "program": "dft", "known_error": "In our tests on 11 semiconductors with no atom heavier than tellurium, r²SCAN's split-off energies were typically 5% under the measured ones (in Carrier and Wei, arXiv:cond-mat/0403409), while its gaps are usually too narrow, and its spin splittings have had only one test against measurement (Sakano et al., arXiv:1205.3005)."}, "notes": ["The bands, and so the gap, were made self-consistent with spin–orbit coupling, with no atom moved.", "The crystal has an inversion, which with time reversal keeps every level twofold, so no band's spins are split.", "Coordinates of k are in the reciprocal axes of the conventional cell.", "The remaining notes are on the crystal's structure and ground state.", "The gap of a halide in r²SCAN is typically 25 to 35% too narrow, by our tests."], "values": {"r²SCAN_gap_without_the_coupling_eV": 6.33, "r²SCAN_gap_with_the_coupling_eV": 6.32, "valence_top_at": "zone-boundary point k = (0, 1, 0)", "conduction_bottom_at": "Γ", "valence_spin_splitting_meV": 0, "valence_spin_splitting_coefficient_α_eV_Å": 0, "conduction_spin_splitting_meV": 0, "conduction_spin_splitting_coefficient_α_eV_Å": 0}, "structure": {"cell": {"a": 7.062, "b": 12.229, "c": 7.083, "beta": 109.41}, "sites": [["Cs", "2a", 0, 0, 0], ["Cs", "4g", 0, 0.3324, 0], ["Rb", "4h", 0, 0.1665, 0.5], ["K", "2d", 0, 0.5, 0.5], ["F", "4i", 0.2533, 0, 0.7294], ["F", "8j", 0.2374, 0.3385, 0.7277]], "relaxed_in": "r²SCAN", "starting_structure": "a calculated one from the Alexandria database"}, "ground_state": {"method": "r²SCAN", "program": "dft", "energy_above_hull_meV_per_atom": 13, "magnetic_order": "none"}, "notes_on_the_results": {"notes": ["Without the coupling, neither edge is a threefold level that lies clear of the other bands, so no split-off energy is given."]}, "run_times": {"this_property": ["r²SCAN+SOC single point with band energies (12 atoms, 32 k-points, with a search for the band edges over many further k-points): 21 s on 16 vCPUs (Intel Xeon)."]}}